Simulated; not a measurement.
{"formula": "K2Li14Zr3O14", "space_group": "Immm", "property": "Raman spectrum", "method": {"name": "harmonic modes at Γ, from force constants, Born charges and Raman tensors by perturbation theory in r²SCAN, with Placzek's formula for a powder's areas at 532 nm and 300 K, off resonance", "program": "The DFT code, with our own scripts for the modes, their symmetries and their areas", "known_error": "In our tests on 40 insulators, half of 110 measured Raman lines were met within 1.4%, and nine in ten within 7%; the line of largest area was the one that is measured strongest in 8 of 10 crystals (whose spectra we took from memory), and no efficiency was set against a measured one."}, "notes": ["Strongest means of largest area. Widths aren't calculated, and a narrow line may stand taller.", "Only a few kinds of bond are examined in naming a mode's motion, so it may also stretch others.", "The remaining notes are on the crystal's structure and ground state.", "The gap in r²SCAN is typically 20 to 30% too narrow, by our tests."], "caution": "Some of these results are doubtful; see the notes after them.", "values": {"lines_allowed_by_symmetry": 48, "strongest_line_cm-1": 123, "strongest_line_percent_of_area": 9, "strongest_line_efficiency_1e-9_per_cm_per_sr": 13, "total_efficiency_1e-9_per_cm_per_sr": 140, "lines": [{"frequency_cm-1": 46, "symmetry": "B1g", "area_percent_of_strongest": null, "kinetic_energy_and_motion": "K 73%"}, {"frequency_cm-1": 94, "symmetry": "B2g", "area_percent_of_strongest": 34, "kinetic_energy_and_motion": "K 90%"}, {"frequency_cm-1": 123, "symmetry": "Ag", "area_percent_of_strongest": 100, "kinetic_energy_and_motion": "K 91%"}, {"frequency_cm-1": 129, "symmetry": "B1g", "area_percent_of_strongest": 37, "kinetic_energy_and_motion": "O 45%, Li 29%, K 26%"}, {"frequency_cm-1": 130, "symmetry": "B3g", "area_percent_of_strongest": 33, "kinetic_energy_and_motion": "Li 38%, Zr 37%, O 25%"}, {"frequency_cm-1": 167, "symmetry": "B2g", "area_percent_of_strongest": 7, "kinetic_energy_and_motion": "Zr 68%, O 20%"}, {"frequency_cm-1": 178, "symmetry": "B3g", "area_percent_of_strongest": 6, "kinetic_energy_and_motion": "O 59%, Zr 30%"}, {"frequency_cm-1": 187, "symmetry": "Ag", "area_percent_of_strongest": 10, "kinetic_energy_and_motion": "Zr 66%, O 22%"}, {"frequency_cm-1": 222, "symmetry": "B3g", "area_percent_of_strongest": 9, "kinetic_energy_and_motion": "O 56%, Li 30%"}, {"frequency_cm-1": 246, "symmetry": "B2g", "area_percent_of_strongest": 27, "kinetic_energy_and_motion": "O 75%, Li 24%"}, {"frequency_cm-1": 247, "symmetry": "Ag", "area_percent_of_strongest": 1, "kinetic_energy_and_motion": "O 65%, Li 22%"}, {"frequency_cm-1": 248, "symmetry": "B1g", "area_percent_of_strongest": 6, "kinetic_energy_and_motion": "Li 51%, O 49%; stretches Li–O"}, {"frequency_cm-1": 275, "symmetry": "B3g", "area_percent_of_strongest": 8, "kinetic_energy_and_motion": "O 58%, Li 39%"}, {"frequency_cm-1": 282, "symmetry": "B1g", "area_percent_of_strongest": 2, "kinetic_energy_and_motion": "O 86%"}, {"frequency_cm-1": 287, "symmetry": "B2g", "area_percent_of_strongest": 17, "kinetic_energy_and_motion": "O 89%; stretches Li–O"}, {"frequency_cm-1": 295, "symmetry": "B3g", "area_percent_of_strongest": 6, "kinetic_energy_and_motion": "Li 71%, O 28%"}, {"frequency_cm-1": 323, "symmetry": "Ag", "area_percent_of_strongest": 31, "kinetic_energy_and_motion": "O 54%, Li 45%; stretches Li–O"}, {"frequency_cm-1": 327, "symmetry": "B2g", "area_percent_of_strongest": 14, "kinetic_energy_and_motion": "Li 51%, O 49%"}, {"frequency_cm-1": 334, "symmetry": "B3g", "area_percent_of_strongest": 11, "kinetic_energy_and_motion": "O 57%, Li 43%"}, {"frequency_cm-1": 353, "symmetry": "B2g", "area_percent_of_strongest": 42, "kinetic_energy_and_motion": "O 78%, Li 22%"}, {"frequency_cm-1": 358, "symmetry": "Ag", "area_percent_of_strongest": 55, "kinetic_energy_and_motion": "O 50%, Li 46%"}, {"frequency_cm-1": 376, "symmetry": "B1g", "area_percent_of_strongest": 4, "kinetic_energy_and_motion": "O 72%, Li 28%"}, {"frequency_cm-1": 380, "symmetry": "Ag", "area_percent_of_strongest": 97, "kinetic_energy_and_motion": "O 59%, Li 40%"}, {"frequency_cm-1": 397, "symmetry": "B1g", "area_percent_of_strongest": 6, "kinetic_energy_and_motion": "Li 70%, O 30%; stretches Li–O"}, {"frequency_cm-1": 425, "symmetry": "B2g", "area_percent_of_strongest": 6, "kinetic_energy_and_motion": "Li 58%, O 33%"}, {"frequency_cm-1": 446, "symmetry": "Ag", "area_percent_of_strongest": 8, "kinetic_energy_and_motion": "O 52%, Li 47%"}, {"frequency_cm-1": 448, "symmetry": "B2g", "area_percent_of_strongest": "<1", "kinetic_energy_and_motion": "O 74%, Li 26%"}, {"frequency_cm-1": 449, "symmetry": "B3g", "area_percent_of_strongest": "<1", "kinetic_energy_and_motion": "Li 86%; stretches Li–O"}, {"frequency_cm-1": 465, "symmetry": "B1g", "area_percent_of_strongest": 12, "kinetic_energy_and_motion": "Li 58%, O 42%; stretches Li–O"}, {"frequency_cm-1": 482, "symmetry": "B1g", "area_percent_of_strongest": 6, "kinetic_energy_and_motion": "O 58%, Li 42%"}, {"frequency_cm-1": 483, "symmetry": "B3g", "area_percent_of_strongest": 2, "kinetic_energy_and_motion": "Li 89%; stretches Li–O"}, {"frequency_cm-1": 492, "symmetry": "Ag", "area_percent_of_strongest": 44, "kinetic_energy_and_motion": "Li 79%, O 20%; stretches Li–O"}, {"frequency_cm-1": 508, "symmetry": "B2g", "area_percent_of_strongest": 3, "kinetic_energy_and_motion": "O 60%, Li 34%; stretches Li–O"}, {"frequency_cm-1": 524, "symmetry": "Ag", "area_percent_of_strongest": 18, "kinetic_energy_and_motion": "O 75%, Li 23%"}, {"frequency_cm-1": 533, "symmetry": "B1g", "area_percent_of_strongest": 4, "kinetic_energy_and_motion": "Li 95%; stretches Li–O"}, {"frequency_cm-1": 536, "symmetry": "B3g", "area_percent_of_strongest": 5, "kinetic_energy_and_motion": "O 92%"}, {"frequency_cm-1": 554, "symmetry": "Ag", "area_percent_of_strongest": 6, "kinetic_energy_and_motion": "Li 69%, O 31%"}, {"frequency_cm-1": 555, "symmetry": "B2g", "area_percent_of_strongest": 3, "kinetic_energy_and_motion": "Li 93%; stretches Li–O"}, {"frequency_cm-1": 571, "symmetry": "Ag", "area_percent_of_strongest": 42, "kinetic_energy_and_motion": "Li 67%, O 31%"}, {"frequency_cm-1": 575, "symmetry": "B3g", "area_percent_of_strongest": 55, "kinetic_energy_and_motion": "O 61%, Li 36%; stretches Li–O"}, {"frequency_cm-1": 578, "symmetry": "B1g", "area_percent_of_strongest": 1, "kinetic_energy_and_motion": "Li 98%; stretches Li–O"}, {"frequency_cm-1": 579, "symmetry": "B3g", "area_percent_of_strongest": 1, "kinetic_energy_and_motion": "Li 70%, O 24%; stretches Li–O"}, {"frequency_cm-1": 602, "symmetry": "B3g", "area_percent_of_strongest": 9, "kinetic_energy_and_motion": "Li 82%, O 15%; stretches Li–O"}, {"frequency_cm-1": 614, "symmetry": "Ag", "area_percent_of_strongest": 62, "kinetic_energy_and_motion": "O 77%, Li 22%"}, {"frequency_cm-1": 618, "symmetry": "B2g", "area_percent_of_strongest": 1, "kinetic_energy_and_motion": "Li 81%; stretches Li–O"}, {"frequency_cm-1": 641, "symmetry": "Ag", "area_percent_of_strongest": 31, "kinetic_energy_and_motion": "Li 78%, O 22%; stretches Li–O"}, {"frequency_cm-1": 702, "symmetry": "Ag", "area_percent_of_strongest": 94, "kinetic_energy_and_motion": "O 84%, Li 15%"}, {"frequency_cm-1": 736, "symmetry": "Ag", "area_percent_of_strongest": 83, "kinetic_energy_and_motion": "O 57%, Li 42%; stretches Li–O"}], "optical_modes_by_where_symmetry_allows_them": {"Raman": "15Ag + 10B1g + 11B2g + 12B3g", "infrared": "15B1u + 14B2u + 12B3u", "neither Raman nor infrared": "7Au"}, "mean_electronic_permittivity": 3.12}, "structure": {"cell": {"a": 7.25, "b": 7.773, "c": 12.468}, "sites": [["K", "4e", 0.2623, 0, 0], ["Li", "4g", 0, 0.3458, 0], ["Li", "8l", 0, 0.3581, 0.2706], ["Li", "16o", 0.2274, 0.3411, 0.1354], ["Zr", "2c", 0.5, 0.5, 0], ["Zr", "4i", 0, 0, 0.2277], ["O", "4f", 0.2121, 0.5, 0], ["O", "8l", 0, 0.1799, 0.3721], ["O", "8l", 0, 0.2093, 0.129], ["O", "8m", 0.2863, 0, 0.2453]], "relaxed_in": "r²SCAN", "starting_structure": "a measured one from the Crystallography Open Database"}, "ground_state": {"method": "r²SCAN", "program": "dft", "energy_above_hull_meV_per_atom": 0, "magnetic_order": "none"}, "notes_on_the_results": {"notes": ["Its lines under 50 cm⁻¹ aren't counted among the strongest, in the shares or in the efficiencies. They lie close to the laser's own line, and their areas go nearly as the inverse square of an unsure frequency. As calculated, and in percent of the strongest line above 50 cm⁻¹, the area is 2 at 46 cm⁻¹.", "The line at 380 cm⁻¹ is 97% as strong as the strongest, so a small error could make them change places.", "In the vibration at 123 cm⁻¹, with the largest move of an atom taken as 0.1 Å, the first-order changes of length include −0.01 to +0.02 Å for Zr–O (2.04 to 2.28 Å long, and changing most at 2.28) and −0.05 to +0.07 Å for K–O (2.97 to 3.42 Å long, and changing most at 2.97).", "For the three strongest lines above 50 cm⁻¹, the sites with at least 15% of the kinetic energy are: K (91%) in the Ag line at 123 cm⁻¹; O2 (52%) and Li3 (26%) in the Ag line at 380 cm⁻¹; O3 (50%) and O4 (16%) in the Ag line at 702 cm⁻¹. An element's sites are numbered in the structure's order.", "A separate calculation of its harmonic spectrum, by frozen waves, found no imaginary mode at its own wavevectors."]}, "run_times": {"this_property": ["r²SCAN DFPT Γ-point phonons, permittivity and Born charges with their ground state (33 atoms, 32 k-points, further k-points of its own for the field's response): 5.9 min on 4 vCPUs (Intel Xeon Platinum 8375C).", "r²SCAN DFPT Raman tensors and χ⁽²⁾ with their ground state (33 atoms, 3×3×3 k-mesh, further k-points of its own for the field's response): 65 s on 16 vCPUs (Intel Xeon).", "Together these used 41 vCPU-minutes."]}}